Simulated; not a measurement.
{"material": "amorphous SiO₂/largely crystalline HfO₂ with an oxide layer of 50% Mo and 50% Ti", "family": "dipole layers between amorphous silica and largely crystalline hafnia", "design": {"dopant": "Mo", "codopant": "Ti", "share": 50}, "added_cations_1e14_per_cm2": {"Mo": 3.63, "Ti": 3.63}, "method": "Learned potentials made this structure. NEP89 quenched the two films, and PET-MAD relaxed them, and then, with every mass set to 25 u, melted the middle of the stack at 5000 K, held it at 3200 K for 4.5 ps, cooled it to 1400 K in 9 ps and then to 100 K, and relaxed it. r²SCAN at 500 eV (PAW, Γ point, dipole correction) then relaxed it for up to 12 steps, towards 0.12 eV/Å. Atoms tagged 0 stayed where the potentials put them, and those tagged 2 moved as one body. The undoped stacks' and crystalline oxides' values were calculated beforehand in the DFT code, with the same PAW files. A threshold shift is the vacuum step of a blank, which is the same stack with a layer of HfO₂, less this stack's.", "check_against_measurements": "This method missed its check: for six elements, differences between mean shifts were 0.32 V off, where 0.25 was allowed and predicting no change gives 0.44. That supports a large change's direction, and not its size. The other quantities are unchecked. No measured shift was compared for Mo. Measured with Ti alone, in other stacks: about +0.25 V for 1 nm of its oxide (Maeng et al., Applied Physics Letters 96, 082905, 2010).", "limits": "There is no silicon channel, gate metal or fixed charge, and the layer was put at the interface by hand. The potentials have no explicit long-range electrostatics. PET-MAD's energies favour large dipoles more than r²SCAN's do, so it probably exaggerates differences between layers. The slab's free faces can set its gap. The melt's height is fixed by an assumed volume for each oxide, which the added thickness mostly repeats.", "note": "This is one small glass. Its step scatters from glass to glass by 0.6 to 1.2 V, depending on the layer, so only the mean of many is a prediction. A state's shares are as the DFT code divides it among the atoms, and another division would give other shares.", "zero_of_the_shifts": "The blank only adds HfO₂ to HfO₂, which should shift nothing, yet its vacuum step lies 0.26 ± 0.05 V from that of the stack with no layer, for an unknown cause. So the zero of these shifts is unsure by about that much, and those from the blank were mostly more negative than the measured ones.", "threshold_shift_of_all_cells_V": {"mean": -0.268, "standard_error": 0.067, "cells": 127, "mean_from_the_stack_with_no_layer": -0.002}, "r2SCAN": {"vacuum_step_hafnia_less_silica_eV": -0.126, "slab_gap_eV": 1.453, "highest_filled_state_shares": {"Si": 0.0, "O": 0.95, "Hf": 0.05, "Ti": 0.0, "Mo": 0.0}, "lowest_empty_state_shares": {"Si": 0.01, "O": 0.35, "Hf": 0.02, "Ti": 0.06, "Mo": 0.55}, "threshold_shift_V": -1.115, "largest_force_left_eV_per_angstrom": 0.066, "dopants": {"Mo": {"effective_coordination_number": 4.36, "oxygen_bond_angstrom": 1.809, "share_of_its_oxygens_on_Si": 0.16, "share_of_its_oxygens_on_Hf": 0.74}, "Ti": {"effective_coordination_number": 4.15, "oxygen_bond_angstrom": 1.841, "share_of_its_oxygens_on_Si": 0.31, "share_of_its_oxygens_on_Hf": 0.31}}, "Si_O_Si_bridges": 44, "oxygens_on_one_Si": 8, "O_O_bonds": 0}, "structure_from_the_learned_potentials": {"cell_angstrom": [10.5, 10.5, 30.0], "elements": "Si Si O O O O Si Si O Si Si Si O O Si O O O O O Si Si Si O Si Si O O Si Si O Si O O O O O Si Si O O O O O O O O O O O Si O Si O O O Si O O O Si O O O O O O O O Si Si O O O O O Hf Hf Hf O O O Hf O O O O O Hf O Hf O Hf O O O O Hf O O Hf O Hf Hf Hf O O Hf Hf O Hf O O O O O Hf O O O O O Hf Hf Hf O Hf O Hf O O O O O O Hf O O O O O Hf O Hf O O Ti Mo O Ti O Mo O O O Mo O O O O O O Ti O O Mo O Ti O O O O", "tags": "1110111010001000001010101001111100010000111001100100101001011110011001011121111112121222212121211222122211121122221211122121211222111122222211211111111111111111111111111111", "positions_angstrom": [[1.277, 0.469, 12.348], [8.062, 1.139, 9.24], [1.961, 5.724, 9.668], [2.651, 1.291, 7.288], [2.249, 0.475, 13.66], [2.75, 5.056, 17.189], [4.473, 7.63, 12.166], [8.625, 1.405, 6.178], [7.94, 6.127, 11.935], [2.862, 2.906, 7.218], [1.826, 6.92, 8.571], [10.411, 3.842, 6.129], [4.41, 6.031, 11.935], [6.499, 3.457, 7.452], [7.624, 4.631, 7.496], [4.256, 3.054, 6.297], [7.015, 5.874, 6.672], [8.949, 10.359, 5.756], [6.028, 8.01, 12.318], [7.37, 8.236, 5.63], [9.041, 9.788, 13.323], [3.783, 0.12, 7.325], [2.264, 4.146, 9.905], [3.461, 9.398, 6.294], [7.462, 7.652, 11.693], [7.291, 8.768, 8.836], [8.755, 1.414, 7.822], [8.568, 9.982, 17.664], [7.946, 1.905, 14.435], [7.469, 3.866, 10.248], [9.084, 8.991, 14.767], [4.68, 4.459, 11.787], [2.096, 7.242, 5.425], [6.136, 8.044, 7.946], [7.091, 1.838, 5.692], [0.21, 4.93, 16.068], [9.135, 4.276, 7.041], [0.604, 6.722, 5.912], [6.324, 7.329, 6.483], [3.176, 3.6, 8.677], [0.585, 1.937, 12.049], [0.03, 10.056, 12.792], [7.136, 2.357, 9.747], [7.843, 4.937, 9.059], [9.776, 2.42, 5.547], [7.462, 7.861, 10.112], [1.68, 8.348, 9.366], [1.421, 3.504, 6.712], [3.222, 7.095, 7.748], [8.894, 3.653, 11.17], [3.409, 7.758, 6.27], [8.639, 8.682, 7.877], [5.146, 2.986, 14.615], [4.869, 7.239, 5.761], [3.823, 8.439, 10.929], [10.0, 7.893, 5.647], [8.78, 8.806, 6.229], [2.066, 10.415, 11.006], [7.026, 10.352, 9.084], [6.085, 4.276, 10.981], [10.178, 2.556, 10.854], [4.958, 3.681, 13.186], [0.809, 3.382, 9.997], [5.224, 0.85, 7.101], [3.758, 9.966, 8.786], [8.189, 0.669, 13.394], [3.283, 3.888, 11.161], [0.204, 5.249, 5.292], [0.657, 6.54, 7.53], [2.826, 9.336, 10.012], [5.748, 2.313, 6.58], [9.392, 1.258, 10.216], [3.543, 9.377, 20.932], [9.583, 5.65, 18.794], [7.891, 2.5, 24.703], [1.081, 7.893, 14.011], [4.957, 4.43, 20.533], [10.41, 4.459, 20.545], [4.689, 7.71, 20.517], [4.401, 7.062, 16.183], [6.933, 4.146, 19.481], [2.641, 6.005, 24.696], [10.271, 7.542, 20.625], [10.333, 2.503, 24.646], [6.126, 9.494, 20.975], [7.893, 5.999, 24.698], [2.634, 9.504, 24.7], [10.287, 7.756, 22.689], [9.038, 7.752, 24.275], [6.059, 2.313, 20.906], [6.451, 9.5, 23.175], [1.734, 7.525, 16.339], [9.038, 0.749, 24.278], [3.517, 10.204, 16.16], [7.564, 4.247, 22.886], [6.082, 7.832, 18.865], [8.534, 8.058, 19.754], [3.785, 0.751, 24.276], [5.037, 0.75, 22.691], [7.566, 0.748, 22.89], [1.957, 9.527, 19.45], [5.038, 7.749, 22.689], [3.785, 7.753, 24.273], [3.787, 4.252, 24.277], [7.331, 9.51, 19.172], [3.153, 0.708, 19.368], [3.746, 5.994, 20.564], [1.201, 6.005, 23.17], [4.767, 0.524, 20.553], [8.912, 1.71, 15.677], [6.451, 5.999, 23.174], [7.565, 7.751, 22.888], [5.037, 4.25, 22.693], [10.288, 0.751, 22.69], [0.829, 9.271, 21.032], [10.334, 6.004, 24.643], [4.786, 9.034, 17.279], [5.146, 5.337, 18.382], [1.086, 2.73, 20.962], [2.315, 7.756, 22.881], [2.316, 0.754, 22.884], [3.735, 3.116, 19.789], [6.45, 2.497, 23.176], [9.801, 0.865, 17.259], [1.198, 9.505, 23.17], [7.493, 6.274, 17.228], [1.96, 2.393, 19.22], [10.329, 9.505, 24.645], [1.202, 2.504, 23.172], [2.64, 2.504, 24.701], [0.904, 7.762, 18.903], [6.239, 6.175, 20.99], [8.934, 2.987, 20.996], [8.766, 2.41, 18.311], [5.076, 9.5, 24.643], [9.038, 4.249, 24.273], [5.082, 2.5, 24.649], [5.084, 6.004, 24.649], [7.886, 9.5, 24.708], [2.316, 4.253, 22.886], [1.034, 6.004, 21.064], [7.641, 6.179, 19.479], [10.288, 4.25, 22.687], [0.724, 5.986, 17.704], [3.769, 7.973, 13.57], [6.348, 1.937, 14.787], [8.676, 4.985, 13.161], [7.804, 2.481, 19.826], [2.577, 5.34, 14.461], [2.599, 7.13, 14.678], [8.106, 3.389, 13.762], [7.976, 7.367, 15.964], [8.899, 5.881, 21.049], [3.546, 8.372, 18.621], [0.747, 10.368, 15.978], [4.396, 5.393, 16.84], [9.724, 7.463, 16.618], [3.848, 2.157, 15.044], [7.876, 0.708, 20.074], [6.628, 8.55, 16.134], [1.068, 4.202, 18.807], [5.279, 4.198, 15.736], [1.022, 4.294, 14.645], [0.686, 0.624, 18.768], [2.096, 1.917, 17.039], [2.41, 1.1, 15.502], [1.229, 2.526, 14.785], [0.368, 8.584, 15.508], [10.418, 4.91, 13.262], [7.987, 6.283, 14.548], [5.563, 10.446, 18.525], [8.451, 8.753, 12.273]]}, "structure_after_r2SCAN": {"cell_angstrom": [10.5, 10.5, 30.0], "elements": "Si Si O O O O Si Si O Si Si Si O O Si O O O O O Si Si Si O Si Si O O Si Si O Si O O O O O Si Si O O O O O O O O O O O Si O Si O O O Si O O O Si O O O O O O O O Si Si O O O O O Hf Hf Hf O O O Hf O O O O O Hf O Hf O Hf O O O O Hf O O Hf O Hf Hf Hf O O Hf Hf O Hf O O O O O Hf O O O O O Hf Hf Hf O Hf O Hf O O O O O O Hf O O O O O Hf O Hf O O Ti Mo O Ti O Mo O O O Mo O O O O O O Ti O O Mo O Ti O O O O", "tags": "1110111010001000001010101001111100010000111001100100101001011110011001011121111112121222212121211222122211121122221211122121211222111122222211211111111111111111111111111111", "positions_angstrom": [[1.321, 0.478, 12.333], [8.068, 1.138, 9.245], [1.967, 5.72, 9.662], [2.651, 1.291, 7.288], [2.296, 0.527, 13.634], [2.79, 5.175, 17.229], [4.519, 7.635, 12.159], [8.625, 1.405, 6.178], [8.092, 6.166, 11.889], [2.862, 2.906, 7.218], [1.826, 6.92, 8.571], [10.411, 3.842, 6.129], [4.405, 6.039, 11.948], [6.499, 3.457, 7.452], [7.624, 4.631, 7.496], [4.256, 3.054, 6.297], [7.015, 5.874, 6.672], [8.949, 10.359, 5.756], [6.087, 7.946, 12.319], [7.37, 8.236, 5.63], [9.113, 9.82, 13.312], [3.783, 0.12, 7.325], [2.288, 4.149, 9.916], [3.461, 9.398, 6.294], [7.532, 7.666, 11.686], [7.291, 8.768, 8.836], [8.755, 1.414, 7.822], [8.68, 10.099, 17.668], [8.112, 1.994, 14.413], [7.501, 3.872, 10.26], [9.156, 9.025, 14.748], [4.713, 4.473, 11.803], [2.096, 7.242, 5.425], [6.136, 8.044, 7.946], [7.091, 1.838, 5.692], [0.308, 5.086, 15.997], [9.135, 4.276, 7.041], [0.604, 6.722, 5.912], [6.324, 7.329, 6.483], [3.176, 3.6, 8.677], [0.593, 1.927, 12.042], [0.105, 10.019, 12.758], [7.152, 2.364, 9.753], [7.843, 4.937, 9.059], [9.776, 2.42, 5.547], [7.483, 7.867, 10.105], [1.694, 8.341, 9.378], [1.421, 3.504, 6.712], [3.222, 7.095, 7.748], [8.945, 3.65, 11.124], [3.409, 7.758, 6.27], [8.639, 8.682, 7.877], [5.249, 3.018, 14.629], [4.869, 7.239, 5.761], [3.877, 8.436, 10.909], [10.0, 7.893, 5.647], [8.78, 8.806, 6.229], [2.115, 10.423, 10.998], [7.026, 10.352, 9.084], [6.129, 4.305, 11.005], [10.201, 2.545, 10.837], [4.998, 3.707, 13.204], [0.851, 3.358, 9.995], [5.224, 0.85, 7.101], [3.758, 9.966, 8.786], [8.323, 0.738, 13.388], [3.322, 3.895, 11.16], [0.204, 5.249, 5.292], [0.657, 6.54, 7.53], [2.853, 9.326, 10.016], [5.748, 2.313, 6.58], [9.414, 1.246, 10.199], [3.625, 9.413, 20.928], [9.634, 5.752, 18.774], [7.926, 2.538, 24.687], [1.154, 7.918, 14.041], [4.996, 4.497, 20.506], [10.427, 4.492, 20.526], [4.75, 7.748, 20.51], [4.448, 7.118, 16.135], [6.972, 4.206, 19.424], [2.676, 6.043, 24.68], [10.328, 7.591, 20.61], [10.367, 2.541, 24.629], [6.212, 9.479, 20.952], [7.928, 6.037, 24.682], [2.669, 9.542, 24.684], [10.321, 7.794, 22.673], [9.072, 7.79, 24.259], [6.018, 2.418, 20.881], [6.485, 9.538, 23.159], [1.821, 7.658, 16.368], [9.073, 0.787, 24.261], [3.566, 10.195, 16.13], [7.598, 4.285, 22.87], [6.16, 7.887, 18.8], [8.592, 8.123, 19.74], [3.819, 0.789, 24.26], [5.071, 0.788, 22.675], [7.6, 0.786, 22.873], [2.05, 9.612, 19.484], [5.072, 7.787, 22.672], [3.819, 7.791, 24.256], [3.822, 4.29, 24.261], [7.396, 9.563, 19.122], [3.236, 0.85, 19.52], [3.786, 6.063, 20.586], [1.236, 6.043, 23.153], [4.902, 0.541, 20.568], [9.081, 1.809, 15.652], [6.486, 6.037, 23.158], [7.599, 7.789, 22.871], [5.071, 4.288, 22.676], [10.323, 0.789, 22.674], [0.884, 9.325, 21.018], [10.368, 6.042, 24.626], [4.86, 9.038, 17.272], [5.226, 5.511, 18.346], [1.165, 2.801, 20.929], [2.349, 7.793, 22.865], [2.351, 0.792, 22.868], [3.786, 3.396, 19.48], [6.485, 2.535, 23.16], [9.91, 0.972, 17.27], [1.233, 9.543, 23.154], [7.604, 6.271, 17.174], [2.054, 2.503, 19.186], [10.363, 9.543, 24.629], [1.236, 2.541, 23.156], [2.674, 2.542, 24.685], [0.989, 7.824, 18.91], [6.285, 6.222, 20.944], [8.933, 3.008, 21.005], [8.881, 2.486, 18.339], [5.11, 9.538, 24.627], [9.073, 4.286, 24.257], [5.116, 2.538, 24.633], [5.118, 6.042, 24.632], [7.921, 9.538, 24.692], [2.35, 4.291, 22.87], [1.054, 6.026, 21.04], [7.695, 6.252, 19.44], [10.322, 4.287, 22.671], [0.782, 6.066, 17.714], [3.828, 8.054, 13.549], [6.524, 2.06, 14.777], [8.847, 5.076, 13.155], [7.822, 2.567, 19.79], [2.72, 5.438, 14.489], [2.708, 7.222, 14.719], [8.31, 3.459, 13.717], [8.087, 7.392, 15.94], [8.923, 5.913, 21.015], [3.614, 8.44, 18.611], [0.824, 10.448, 15.937], [4.438, 5.452, 16.83], [9.795, 7.561, 16.652], [4.018, 2.076, 15.017], [7.77, 0.794, 20.037], [6.751, 8.573, 16.132], [1.041, 4.237, 18.745], [5.309, 4.216, 15.76], [1.154, 4.402, 14.612], [0.811, 0.679, 18.728], [2.218, 1.95, 17.012], [2.516, 1.118, 15.483], [1.412, 2.653, 14.769], [0.454, 8.658, 15.521], [10.596, 4.986, 13.172], [8.135, 6.327, 14.5], [5.612, 10.467, 18.483], [8.456, 8.83, 12.254]]}, "run_times": ["melt and quench of 2 cells with the learned potential PET-MAD, 64 runs (172 atoms): 2,129 to 6,232 s each on 4 vCPUs (AMD EPYC, Intel Xeon).", "r²SCAN relaxation, 128 runs (172 atoms): 163 to 1,168 s each on 16 vCPUs (AMD EPYC, Intel Xeon).", "HSE06 single point, 4 runs (172 atoms): 788 to 1,011 s each on 16 vCPUs (AMD EPYC)."]}